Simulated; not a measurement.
{"formula": "SrS3", "space_group": "Aea2", "property": "piezoelectric response", "method": {"name": "r²SCAN+rVV10, from the Berry phases and stresses of strained cells, the Born charges and the vibrations at Γ, at 0 K, with the response to a field in r²SCAN", "program": "dft", "known_error": "In our tests of r²SCAN on three crystals like wurtzite, d₃₃ was 2 to 20% from the measured one, and a soft crystal's coefficients, or those whose electrons' and atoms' parts largely cancel, can be much further off."}, "notes": ["The coefficients are the independent ones of one domain, in Voigt's notation, with x along a and y in the plane of a and b. e is for a held strain, and d for a free crystal.", "The remaining notes are on the crystal's structure and ground state.", "A real form can lie above another if it is made at high pressure or temperature. DFT can also misrank two forms, as r²SCAN puts rutile above anatase, and hcp Co above bcc.", "The gap in r²SCAN+rVV10 is typically 20 to 30% too narrow, by our tests."], "caution": "Some of these results are doubtful; see the notes after them.", "values": {"largest_longitudinal_e_C_per_m2": null, "largest_longitudinal_d_pC_per_N": null, "largest_shear_d_pC_per_N": null, "size_of_hydrostatic_d_pC_per_N": null, "largest_longitudinal_g_mV_m_per_N": null, "largest_thickness_coupling_k2_percent": null, "largest_shear_thickness_coupling_k2_percent": null, "largest_clamped_film_e31f_C_per_m2": null, "largest_harvesting_figure_GPa": null, "e_C_per_m2": null, "d_pC_per_N": null}, "structure": {"cell": {"a": 6.825, "b": 8.121, "c": 7.088}, "sites": [["Sr", "4a", 0, 0, 0], ["S", "4a", 0, 0, 0.4635], ["S", "8b", 0.1394, 0.1673, 0.6405]], "relaxed_in": "r²SCAN+rVV10", "starting_structure": "a calculated one from the Materials Project"}, "ground_state": {"method": "r²SCAN+rVV10", "program": "dft", "energy_above_hull_meV_per_atom": 22, "magnetic_order": "none"}, "notes_on_the_results": {"notes": ["No reliable coefficients were found. With the atoms free, the lowest eigenvalue of the elastic constants, which counts a shear's constant twice, is −29.3 GPa, and still −19.6 GPa with the vibrations and strains stiffened by their likely error, so in this method the structure is mechanically unstable. The lowest eigenvalue belongs to the strain ε₄, with x along a and y in the plane of a and b. What the strained cells gave in r²SCAN+rVV10 follows. Those numbers are for a cell that is held in this shape, and don't count as results. Elastic constants, with the atoms free and no field: C₁₁ = 50.3, C₁₂ = 33.4, C₁₃ = 20.0, C₂₂ = 65.7, C₂₃ = 32.1, C₃₃ = 56.3, C₄₄ = −14.6, C₅₅ = 7.0 and C₆₆ = 25.4 GPa. Piezoelectric stress coefficients, with x along a and y in the plane of a and b: e₁₅ = −0.20, e₂₄ = 0.25, e₃₁ = 0.21, e₃₂ = 0.38 and e₃₃ = −0.37 C/m².", "The remaining notes are on the crystal's structure and ground state.", "Another structure of this formula, one built by analogy with a form of BaS₃, in space group P-42_1m, lies 10 meV per atom below the crystal."]}, "run_times": {"this_property": ["r²SCAN+rVV10 finite-difference Γ-point phonons with their ground state, 2 runs (8 atoms): 78 s (128 k-points) and 4.6 min (500 k-points) on 16 vCPUs (Intel Xeon).", "r²SCAN DFPT permittivity and Born charges with their ground state (8 atoms, 128 k-points, further k-points of its own for the field's response): 29 s on 16 vCPUs (Intel Xeon).", "r²SCAN+rVV10 single point with Berry-phase polarisation, 7 runs (8 atoms, 180 k-points): 28 to 39 s each on 4 vCPUs (AMD EPYC), summing to 3.9 min.", "Together these used 2.0 vCPU-hours."]}}